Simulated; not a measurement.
{"formula": "In4GeS3", "space_group": "I4/mmm", "property": "surface energy and work function", "of": {"face": "(1 0 1)", "terminations": ["InGe, with InS at 1.25 Å beneath it as cut", "InS, with InS at 1.26 Å and InS at 2.53 Å beneath it as cut"]}, "method": {"name": "r²SCAN on a slab", "program": "dft", "known_error": "In our r²SCAN tests, work functions were 0.2 eV too low on average and up to 0.7 (37 faces of 16 crystals), and five elements' mean surface energies within 21% of measurement; compounds' are untested."}, "notes": ["The surface stress is rough: in our test on one face of a metal, it went from 0.8 to 1.9 N/m with the mesh and the thickness.", "The cut breaks 11.3 In–S (2.80 to 2.81 Å) and 5.7 In–Ge (2.77 to 2.81 Å) bonds per nm², for the two new faces together.", "The slab's two sides differ, so its energy and stress are their means, and any pair of numbers is in the order of the terminations.", "The slab is bare and stoichiometric. A learned potential (PET-OMat) chose its cut and starting positions, from which r²SCAN relaxed it, with its middle held. A reconstruction may have been missed, and no other thickness was tried."], "structure": {"cell": {"a": 5.624, "c": 11.201}, "sites": [["In", "4c", 0, 0.5, 0], ["In", "4e", 0, 0, 0.2476], ["Ge", "2a", 0, 0, 0], ["S", "2b", 0, 0, 0.5], ["S", "4d", 0, 0.5, 0.25]], "relaxed_in": "r²SCAN", "starting_structure": "a calculated one from the Alexandria database", "slab": {"atoms": 24, "thickness_A": 15.1, "surface_cell": {"a": 5.62, "b": 6.87, "gamma": 114.2}}}, "values": {"mean_surface_energy_J_per_m2": 0.46, "work_function_eV": [4.18, 4.36], "mean_tensile_surface_stress_averaged_over_directions_N_per_m": 0.8, "outer_atoms_move_out_from_slab_middle_A": [{"In": 0.07, "Ge": 0.04}, {"S": 0.01, "In": 0.55}]}, "ground_state": {"method": "r²SCAN", "program": "dft", "energy_above_hull_meV_per_atom": 102, "magnetic_order": "none"}, "notes_on_the_results": {"notes": ["Another cut of this face gives 0.45 J/m², as the mean of its two sides.", "Another cut of this face gives 0.44 J/m²."]}, "run_times": {"this_property": ["The learned potential PET-OMat, first guess at the structure, which DFT may not use (8 atoms): 13 s on 4 vCPUs (AMD EPYC).", "The learned potential PET-OMat, screening and relaxations of candidate slabs, 3 runs (at most 112 atoms): from 26 s (1 face) to 5.7 min (13 faces) on 16 vCPUs, summing to 7.1 min.", "r²SCAN relaxation in a fixed cell (32 atoms, 28 k-points, cell with vacuum, 6 steps): 44 s on 16 vCPUs (AMD EPYC).", "r²SCAN single point, 3 runs: from 36 s (8 atoms, 1,200 k-points) to 78 s (32 atoms, 50 k-points, cell with vacuum) on 4 vCPUs, summing to 2.8 min.", "r²SCAN single point (8 atoms, 1,200 k-points): 4 s on one H100 GPU.", "r²SCAN relaxation in a fixed cell, 4 runs (cell with vacuum): from 21 s (24 atoms, 49 k-points, 5 steps) to 58 s (48 atoms, 21 k-points, 5 steps) on 16 vCPUs, summing to 3.1 min.", "r²SCAN single point, 5 runs: from 26 s (24 atoms, 100 k-points, cell with vacuum) to 67 s (48 atoms, 50 k-points, cell with vacuum) on 16 vCPUs, summing to 3.8 min.", "Together these used 4.1 vCPU-hours and 4 s of an H100.", "These runs were for 5 cuts of its faces together."]}}